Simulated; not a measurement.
{"formula": "ZnTe", "space_group": "P6_3mc", "property": "piezoelectric response", "method": {"name": "r²SCAN+rVV10, from the Berry phases and stresses of strained cells, the Born charges and the vibrations at Γ, at 0 K, with the response to a field in r²SCAN", "program": "dft", "known_error": "In our tests of r²SCAN on three crystals like wurtzite, d₃₃ was 2 to 20% from the measured one, and a soft crystal's coefficients, or those whose electrons' and atoms' parts largely cancel, can be much further off."}, "notes": ["The coefficients are the independent ones of one domain, in Voigt's notation, with x along a and y in the plane of a and b. e is for a held strain, and d for a free crystal.", "The values leave out spin–orbit coupling.", "The remaining notes are on the crystal's structure and ground state.", "A real form can lie above another if it is made at high pressure or temperature. DFT can also misrank two forms, as r²SCAN puts rutile above anatase, and hcp Co above bcc.", "The gap in r²SCAN+rVV10 is typically 20 to 30% too narrow, by our tests.", "With spin–orbit coupling a gap in r²SCAN+rVV10 is usually too narrow, so it needn't be nearer the real one than the gap without."], "caution": "Some of these results are doubtful; see the notes after them.", "values": {"largest_longitudinal_e_C_per_m2": 0.1, "largest_longitudinal_d_pC_per_N": 1.0, "largest_shear_d_pC_per_N": 0.9, "size_of_hydrostatic_d_pC_per_N": 0.7, "largest_longitudinal_g_mV_m_per_N": 11.5, "largest_thickness_coupling_k2_percent": 0.1, "largest_shear_thickness_coupling_k2_percent": 0.0, "largest_clamped_film_e31f_C_per_m2": 0.02, "largest_harvesting_figure_GPa": 0.0, "e_C_per_m2": {"e15": -0.01, "e31": -0.01, "e33": -0.1}, "d_pC_per_N": {"d15": -0.4, "d31": 0.2, "d33": -1.1}, "elastic_constants_GPa": {"C11": 87.4, "C12": 38.8, "C13": 27.8, "C33": 106, "C44": 20.2}}, "structure": {"cell": {"a": 4.288, "c": 7.066}, "sites": [["Zn", "2b", "1/3", "2/3", 0], ["Te", "2b", "1/3", "2/3", 0.3732]], "relaxed_in": "r²SCAN+rVV10", "starting_structure": "a measured one from the Crystallography Open Database"}, "ground_state": {"method": "r²SCAN+rVV10", "program": "dft", "energy_above_hull_meV_per_atom": 6, "magnetic_order": "none"}, "notes_on_the_results": {"notes": ["The longitudinal e is largest in size along c, at −0.10 C/m². Of that, −0.75 comes from the electrons with the atoms held, and +0.65 from the atoms' shifts, which follow the vibration at 181 cm⁻¹ (66% Zn and 34% Te, by kinetic energy).", "A plate's most nearly longitudinal thickness vibration has a coupling k² of up to 0.1%, with the plate's normal along c. Along it, the static permittivity with the cell held is 10.3, and the stiffness against stretching is 106 GPa. A shear thickness vibration's k² is under 0.1% in any cut.", "In a film that its substrate holds in the plane, the transverse coefficient e₃₁,f, which is the charge on its faces for a stretch in the plane, is up to 0.02 C/m² in size, with the film's normal along c. The harvesting figure e₃₁,f²/ε is under 0.1 GPa.", "In size, the largest longitudinal d is 1.0 pC/N, along c. The largest voltage coefficient g of a plate with electrodes on its faces, which is d over the free crystal's permittivity, both along its normal, is 11.5 mV m/N, along c. The largest shear coefficient of any cut is 0.9 pC/N in size, with the field along any direction 40° from c, and the shear in a plane that contains the field. The hydrostatic coefficient, which is the polarisation that an equal pressure on all sides gives, is 0.7 pC/N in size. For a field along the polar axis, in whichever sense gives the larger result, the least of the three principal strain coefficients is −0.2 pC/N. That is no further from zero than its error of 0.8 pC/N, so its sign isn't settled.", "The electrons' and the atoms' parts largely cancel, so e and the figures that follow from it are rough.", "The remaining notes are on the crystal's structure and ground state.", "The crystal lies 6 meV per atom above another structure of this formula, a measured one (COD 1523214) in space group F-43m."]}, "run_times": {"this_property": ["r²SCAN+rVV10 finite-difference Γ-point phonons with their ground state (4 atoms, 196 k-points): 54 s on 16 vCPUs (AMD EPYC).", "r²SCAN DFPT permittivity and Born charges with their ground state (4 atoms, 196 k-points, 600-point k-mesh for the field's response in a reduced basis): 2.0 min on 4 vCPUs (AMD EPYC).", "r²SCAN+rVV10 single point with Berry-phase polarisation, 5 runs (4 atoms, 320 k-points): 10 to 24 s each on 4 vCPUs (AMD EPYC), summing to 79 s.", "Together these used 28 vCPU-minutes."]}}